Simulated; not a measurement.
{"formula": "BaRuO5", "space_group": "R-3c", "property": "electronic permittivity and Born charges", "method": {"name": "HSE06 perturbation theory, with the ions held, on the structure from r²SCAN", "program": "dft", "known_error": "In our tests of HSE06 on 19 crystals without moments, the electronic permittivity was typically 2% from the measured one, and at worst 35% too low."}, "notes": ["The indices and the reflectance, at normal incidence, hold well below the gap and above the vibrations, and the polarisability is by Clausius and Mossotti's relation. A single permittivity is a mean over directions, and the single index and the reflectance follow from the mean electronic permittivity. The principal indices are listed lowest first, and the birefringence is their spread.", "Tensors have x along a and y in the plane of a and b, and a Born tensor is that of the atom at its site's listed position, with a row for each direction of the field. An element's sites are numbered in the structure's order.", "The structure's stability wasn't tested in HSE06.", "The remaining notes are on the crystal's structure and ground state.", "The gap in r²SCAN is typically 20 to 30% too narrow, by our tests."], "caution": "Some of these results are doubtful; see the notes after them.", "structure": {"cell": {"a": 9.617, "c": 26.03}, "sites": [["Ba", "6b", 0, 0, 0], ["Ba", "12c", 0, 0, 0.1633], ["Ru", "18e", 0.355, 0, 0.25], ["O", "18e", 0.1723, 0, 0.25], ["O", "36f", 0.0036, 0.4444, 0.3092], ["O", "36f", 0.0843, 0.2016, 0.9173]], "relaxed_in": "r²SCAN", "starting_structure": "a calculated one from the Materials Project"}, "values": {"electronic_permittivity": 3.88, "refractive_index": 1.97, "principal_refractive_indices": [1.868, 2.017, 2.017], "birefringence": 0.148, "reflectance_below_the_gap": 0.106, "electronic_polarisability_Å3_per_formula_unit": 13.5, "electronic_permittivity_tensor": [[4.07, 0, 0], [0, 4.07, 0], [0, 0, 3.49]], "born_charges_e": [{"site": "Ba1", "mean": 2.99, "tensor": [[2.92, -0.44, 0], [0.44, 2.92, 0], [0, 0, 3.13]]}, {"site": "Ba2", "mean": 2.97, "tensor": [[2.94, -0.22, 0], [0.22, 2.94, 0], [0, 0, 3.04]]}, {"site": "Ru", "mean": 5.17, "tensor": [[5.02, 0, 0], [0, 5.98, 0.05], [0, 0.5, 4.5]]}, {"site": "O1", "mean": -1.79, "tensor": [[-3.64, 0, 0], [0, -0.79, -0.05], [0, -0.05, -0.93]]}, {"site": "O2", "mean": -1.39, "tensor": [[-1.04, -0.1, 0.4], [-0.09, -1.07, -0.82], [0.5, -0.81, -2.05]]}, {"site": "O3", "mean": -1.79, "tensor": [[-2.25, 1.2, 0.02], [1.03, -1.87, -0.04], [-0.16, 0.11, -1.27]]}]}, "ground_state": {"method": "r²SCAN", "program": "dft", "energy_above_hull_meV_per_atom": 126, "magnetic_order": "none"}, "notes_on_the_results": {"notes": ["Where the gap without exact exchange is narrow or closed, as it is here, HSE06's electronic permittivity can be far off."]}, "run_times": {"this_property": ["HSE06 single point (42 atoms, 16 k-points): 30 s on 16 vCPUs (AMD EPYC).", "HSE06 DFPT permittivity and Born charges with their ground state (42 atoms, 16 k-points, further k-points of its own for the field's response): 2.9 min on 32 vCPUs (Intel Xeon).", "Together these used 1.7 vCPU-hours."]}}